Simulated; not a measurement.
{"formula": "SrCa3Mg4Si8O24", "space_group": "P2", "property": "effective masses", "method": {"name": "r²SCAN without spin–orbit coupling or phonons, as the bare bands' conductivity masses, averaged over each edge's carriers at 300 K", "program": "The DFT code and BoltzTraP2 26.3.1", "known_error": "We have no test on bands as narrow as its holes', whose masses depend strongly on the functional, and whose real carriers often hop as small polarons, while in our tests the electrons' masses of 12 semiconductors were 8% off HSE06's."}, "notes": ["A carrier's mass is the harmonic mean over directions.", "The distance to the next band is the least at one k-point, among the states within 0.1 eV of the edge.", "The calculated cell is nearly 2 copies of a smaller one. That folds the bands, so the next band can be the same one, brought from another wavevector.", "The remaining notes are on the crystal's structure and ground state.", "The gap in r²SCAN is typically 20 to 30% too narrow, by our tests."], "structure": {"cell": {"a": 5.265, "b": 8.983, "c": 9.769, "beta": 105.57}, "sites": [["Sr", "1a", 0, -0.0009, 0], ["Ca", "1b", 0, 0.8931, 0.5], ["Ca", "1c", 0.5, 0.394, 0], ["Ca", "1d", 0.5, 0.4945, 0.5], ["Mg", "1a", 0, 0.6006, 0], ["Mg", "1b", 0, 0.2866, 0.5], ["Mg", "1c", 0.5, 0.7825, 0], ["Mg", "1d", 0.5, 0.1018, 0.5], ["Si", "2e", 0.1897, 0.2897, 0.2155], ["Si", "2e", 0.1937, 0.6002, 0.7127], ["Si", "2e", 0.3074, 0.7846, 0.2869], ["Si", "2e", 0.3125, 0.1022, 0.7829], ["O", "2e", 0.1046, 0.6758, 0.3514], ["O", "2e", 0.11, 0.2138, 0.8456], ["O", "2e", 0.2038, 0.4436, 0.1379], ["O", "2e", 0.208, 0.4444, 0.6378], ["O", "2e", 0.2248, 0.1072, 0.6128], ["O", "2e", 0.2258, 0.7731, 0.117], ["O", "2e", 0.2771, 0.6059, 0.8831], ["O", "2e", 0.2761, 0.2829, 0.3856], ["O", "2e", 0.2911, 0.942, 0.3597], ["O", "2e", 0.309, 0.945, 0.8569], ["O", "2e", 0.3942, 0.7102, 0.6477], ["O", "2e", 0.3925, 0.1804, 0.1523]], "relaxed_in": "r²SCAN", "starting_structure": "a calculated one from the Materials Project"}, "values": {"electron_mass_mₑ": 0.46, "electron_masses_by_direction_mₑ": {"at 17° from the normal to the bc plane": 0.42, "along b": 0.47, "at 17° from c": 0.48}, "electron_density_of_states_mass_mₑ": 0.45, "effective_density_of_conduction_states_at_300_K_per_cm3": 7.6e+18, "distance_to_the_next_conduction_band_eV": 1.3, "hole_mass_mₑ": 4.3, "hole_masses_by_direction_mₑ": {"at 20° from the normal to the bc plane": 1.8, "at 4° from [10−1]": 8.4, "along b": 24}, "hole_density_of_states_mass_mₑ": 5.6, "effective_density_of_valence_states_at_300_K_per_cm3": 3.4e+20, "distance_to_the_next_valence_band_eV": 0.02}, "ground_state": {"method": "r²SCAN", "program": "dft", "energy_above_hull_meV_per_atom": 2, "magnetic_order": "none"}, "run_times": {"this_property": ["r²SCAN single point with band energies, 5 runs (40 atoms, 24 k-points): from 28 s (bands at 48 k-points) to 3.0 min (bands at 320 k-points) on 16 vCPUs (AMD EPYC), summing to 11 min.", "BoltzTraP2, band interpolation and Boltzmann transport (40 atoms, 9 bands, 558 irreducible k-points): 6 s on 4 vCPUs (AMD EPYC).", "Together these used 2.8 vCPU-hours."]}}